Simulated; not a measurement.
{"formula": "YAg", "space_group": "Pm-3m", "property": "surface energy and work function", "of": {"face": "(1 0 0)", "termination": "half a plane of Ag, with Y at 1.81 Å beneath it as cut"}, "method": {"name": "r²SCAN on a slab", "program": "dft", "known_error": "In our r²SCAN tests, work functions were 0.2 eV too low on average and up to 0.7 (37 faces of 16 crystals), and five elements' mean surface energies within 21% of measurement; compounds' are untested."}, "notes": ["The surface stress is rough: in our test on one face of a metal, it went from 0.8 to 1.9 N/m with the mesh and the thickness.", "The cut leaves half of one plane on each side, and a face that ends in a whole plane can have very different values.", "The cut breaks 30.4 Y–Ag (3.14 Å), 15.2 Ag–Ag (3.63 Å) and 7.6 Y–Y (3.63 Å) bonds per nm², for the two new faces together.", "The slab is bare and stoichiometric. A learned potential (PET-OMat) chose its cut and starting positions, from which r²SCAN relaxed it. A reconstruction may have been missed, and no other thickness was tried."], "caution": "The crystal's structure or ground state is in some doubt; see the notes after the results.", "values": {"surface_energy_J_per_m2": 1.27, "work_function_eV": 3.77, "tensile_surface_stress_averaged_over_directions_N_per_m": 0.6, "outer_atoms_move_out_from_slab_middle_A": {"Ag": -0.12}}, "structure": {"cell": {"a": 3.625}, "sites": [["Y", "1a", 0, 0, 0], ["Ag", "1b", 0.5, 0.5, 0.5]], "relaxed_in": "r²SCAN", "starting_structure": "a measured one from the Crystallography Open Database", "slab": {"atoms": 16, "thickness_A": 14.5, "surface_cell": {"a": 3.63, "b": 7.25, "gamma": 90.0}}}, "ground_state": {"method": "r²SCAN", "program": "dft", "energy_above_hull_meV_per_atom": 0, "magnetic_order": "none"}, "notes_on_the_results": {"notes": ["Another cut of this face gives 1.28 J/m², as the mean of its two sides.", "The remaining notes are on the crystal's structure and ground state.", "Learned potentials relaxed some other structures of this formula and put them higher, and DFT didn't calculate them, so one may still be lower."]}, "run_times": {"this_property": ["The learned potential PET-OMat, first guess at the structure, which DFT may not use (2 atoms): 11 s on 4 vCPUs (AMD EPYC).", "The learned potential PET-OMat, screening and relaxations of candidate slabs, 3 runs (at most 112 atoms): from 22 s (1 face) to 39 s (7 faces) on 16 vCPUs (AMD EPYC), summing to 83 s.", "r²SCAN relaxation in a fixed cell, 2 runs (cell with vacuum, 4 steps): 24 s (8 atoms, 100 k-points) and 45 s (12 atoms, 80 k-points) on 4 vCPUs (Intel Xeon 6975P-C).", "r²SCAN relaxation in a fixed cell, 3 runs (cell with vacuum, 4 steps): from 17 s (14 atoms, 64 k-points) to 52 s (28 atoms, 40 k-points) on 16 vCPUs, summing to 92 s.", "r²SCAN single point, 9 runs: from 6 s (2 atoms, 4,050 k-points) to 1.9 min (28 atoms, 77 k-points, cell with vacuum) on 4 vCPUs, summing to 5.6 min.", "r²SCAN single point (16 atoms, 120 k-points, cell with vacuum): 28 s on 16 vCPUs (AMD EPYC).", "Together these used 82 vCPU-minutes.", "These runs were for 5 cuts of its faces together."]}}